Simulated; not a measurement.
{"property": "XPS core-level shifts at a defect", "host": "diamond", "formula": "C", "space_group": "Fd-3m", "defect": "Be on a site of C next to S on a site of C", "symbol": "Be_C–S_C(0)", "charge": 0, "series": ["Core-level shifts of Be in diamond", "Core-level shifts of S in diamond", "Core-level shifts of the host's atoms around a guest on a site of C next to S on a site of C in diamond"], "method": "Every value is calculated by DFT, and not measured, in the plane-wave PAW program VASP 6.6.1. The cell has 216 sites, on a lattice from r²SCAN in our DFT code, with one mean-value k-point, a cutoff of 410 eV and the PAW files Be_GW, C and S_GW. The start is the lowest state of this charge in an earlier search of many sites, shapes and spins, in r²SCAN and HSE06. Its relaxation is in the meta-GGA r²SCAN, as a closed shell. That state's bonds, charges and core levels are used to choose at most three atoms, within 5.5 Å of the defect. On that structure, r²SCAN, the screened hybrid HSE06 and the GGA PBEsol give each one's binding energy as the difference of two total energies (ΔSCF), without and with a whole core hole. Its electron leaves the cell, the valence electrons relax, and the atoms and the other core electrons are held. The hole has no spin, and there is no spin–orbit coupling. Such an energy holds a constant of the PAW file, so only its shift is given, from a reference in the same supercell. Our own code aligns each cell with the perfect one by its far atoms' core levels, and takes out the potential of a charged defect's images, as Kumagai and Oba's point charges (Phys. Rev. B 89, 195205) in the crystal's calculated static permittivity. The warm-ups start from neutral atoms' density, which in a charged cell draws a harmless warning from VASP's mixer (BRMIX).", "definitions": "A positive shift is to a higher binding energy. It's that between two peaks of one sample, with one Fermi level, in the limit of few defects. A defect that moves the Fermi level also moves all the peaks together, which isn't counted. A charged defect's own potential is counted, with no screening by free carriers or by a nearby defect of the other sign. The initial-state part is from the Kohn–Sham core level in the ground state, and the screening part is the rest, which is negative where the electrons screen the hole better than at the reference. The final state is the one that an SCF with a closed shell reached, and there are no satellites, widths or intensities. Few atoms lie beside a dilute defect, so a shift doesn't show that its peak could be seen. A small v is a vacancy.", "lab_check": "This method missed its lab check, whose mark was a mean miss of 25%. On 36 shifts of a host's atom with one or two known bonds changed, r²SCAN's mean miss was 0.63 eV, or 56% of the measured shifts' mean size (59% in HSE06 and 52% in PBEsol). Of the 34 that were measured at 0.3 eV or more, it gave 33 the right sign and 1 almost no shift, but it gave the smaller shift of Si–H in silicon the wrong sign. All are lines of O, C, Si, Ge or As, so no metal's line was checked, and none was measured at a lone defect in a bulk crystal. They are of the same bond at a surface, at an interface or in a film, where its strain, screening and charge differ. Our shift was too large in 13 of the 14 where our defect was charged (mostly O–H), and too small in 15 of the 22 where it was neutral. On 6 shifts between two forms of a guest, mostly in heavily doped or implanted samples, r²SCAN's mean miss was 2.55 eV (89%), with every sign right. Most of that miss is from two shifts in SiO₂ between forms of opposite charge, which it made about 2.5 times too large.", "known_error": "In our tests in r²SCAN, a cell about twice as large moved 35 shifts at 16 charged defects by a mean 0.02 eV (1.5% of their mean size) and at most 0.08, and 12 shifts at 6 neutral ones by a mean 0.04 eV (6%) and at most 0.15, at a deep defect in silicon. A cutoff of 600 eV with harder PAW files for the light elements moved 20 shifts by a mean 0.01 eV (0.7%). Like atoms' core levels in the perfect cells differ by up to 0.04 eV, and mostly by under 0.01, so a shift of under 0.1 eV means little. Searching 61 defects again, with three times the random moves, found a lower state at 7 of their 183 stable charges (4%).", "notes": ["With one k-point, atoms that should be alike beside a deep defect in silicon can differ in their places and shifts, and the most shifted of them is the one given. This host has shown the same error.", "For Be 1s, r²SCAN's initial-state shifts are rough, and so are its screening parts. The whole shifts aren't affected.", "In our tests on a few gas molecules, the frozen core of this PAW file for S made S 2p shifts about 6% larger than all-electron ΔSCF's in PySCF."], "lines": [{"line": "Be 1s", "atom": "Be1", "which": "the defect's own Be", "neighbours_in_r²SCAN": "3 C at 1.61 Å and 1 S at 1.76 Å", "against": "the line of Be_C(-2) in the same crystal", "shift_eV": {"r²SCAN": 3.19, "HSE06": 3.25, "PBEsol": 3.2}, "agreement_between_methods": "The three methods agree on the sign. They span 0.06 eV, or 2% of their mean size.", "parts_in_r²SCAN_eV": {"initial_state": 3.24, "screening": -0.05}, "alignment_and_images_included_in_r²SCAN_eV": 1.37, "reference_sites_in_r²SCAN": [{"neighbours": "4 C at 1.64 to 1.65 Å"}]}, {"line": "S 2p", "atom": "S2", "which": "the defect's own S", "neighbours_in_r²SCAN": "3 C at 1.70 to 1.71 Å and 1 Be at 1.76 Å", "against": "the line of S_C(+2) in the same crystal", "shift_eV": {"r²SCAN": -3.67, "HSE06": -3.71, "PBEsol": -3.6}, "agreement_between_methods": "The three methods agree on the sign. They span 0.11 eV, or 3% of their mean size.", "parts_in_r²SCAN_eV": {"initial_state": -3.82, "screening": 0.15}, "alignment_and_images_included_in_r²SCAN_eV": -1.29, "reference_sites_in_r²SCAN": [{"neighbours": "4 C at 1.70 Å"}]}, {"line": "C 1s", "atom": "C3", "which": "the C whose bonds the defect changes most, or one of several such, which is on or near a site of its own, 1.6 Å from the nearest part of the defect", "neighbours_in_r²SCAN": "3 C at 1.51 to 1.52 Å and 1 Be at 1.61 Å", "against": "the line of C in the perfect crystal", "shift_eV": {"r²SCAN": -2.24, "HSE06": -2.29, "PBEsol": -2.13}, "agreement_between_methods": "The three methods agree on the sign. They span 0.16 eV, or 7% of their mean size.", "parts_in_r²SCAN_eV": {"initial_state": -2.21, "screening": -0.03}, "alignment_and_images_included_in_r²SCAN_eV": 0.08, "reference_sites_in_r²SCAN": [{"neighbours": "4 C at 1.54 Å"}]}], "structure_in_r²SCAN": {"shape": "One Be lies on a 4-fold site of C, with 3 C at 1.61 Å and 1 S at 1.76 Å. One S lies on a 4-fold site of C, with 3 C at 1.70 to 1.71 Å and 1 Be at 1.76 Å. Those two atoms are 1.76 Å apart.", "largest_force_eV_per_Å": 0.02, "nearest_and_most_shifted_atoms": {"columns": "atom, x, y and z (Å from the defect's middle), and initial-state shift (eV; Be 1s, C 1s and S 2p) from its own site in the perfect crystal, or for one of the defect's own atoms from its reference", "rows": ["Be1 -0.507 0.507 -0.508 +3.24", "S2 0.507 -0.507 0.508 -3.82", "C3 -1.314 -0.630 -1.312 -2.21", "C4 0.630 1.314 -1.312 -2.21", "C5 -1.313 1.313 0.631 -2.18", "C6 -0.418 -1.520 1.520 +0.92", "C7 1.520 0.419 1.520 +0.92", "C8 1.520 -1.520 -0.418 +0.92", "C9 -2.145 2.146 -0.324 -0.35", "C10 -2.146 0.324 -2.146 -0.36", "C11 -0.324 2.147 -2.146 -0.36", "C12 2.353 -0.540 -1.267 +0.38", "C13 0.540 -2.353 -1.267 +0.38", "C14 -1.268 -2.353 0.540 +0.38", "C15 2.353 1.268 0.541 +0.38", "C16 -1.268 -0.540 2.354 +0.38", "C17 0.542 -2.354 2.355 +0.51", "C18 2.354 -0.541 2.355 +0.51"]}, "references": {"Be_C(-2)": "One Be lies on a 4-fold site of C, with 4 C at 1.64 to 1.65 Å.", "S_C(+2)": "One S lies on a 4-fold site of C, with 4 C at 1.70 Å."}, "primitive_cell_Å": ["0.0000 1.7799 -1.7799", "-1.7799 -1.7799 0.0000", "0.0000 1.7799 1.7799"], "supercell_matrix": [[-3, 0, 3], [-3, 0, -3], [-3, -6, -3]], "nearest_image_Å": 10.7}, "run_times": ["r²SCAN relaxation in VASP, with core levels and a triplet's single point, 3 runs (216 atoms): 264 to 461 s each on 16 vCPUs (AMD EPYC, Intel Xeon).", "r²SCAN relaxation of the perfect cell in VASP, with core levels and Bader charges (216 atoms): 156 s on 16 vCPUs (AMD EPYC).", "r²SCAN single point in VASP, and its Bader charges in critic2 (216 atoms): 141 s on 16 vCPUs (AMD EPYC).", "r²SCAN single points without a core hole and with each, in VASP, from a semilocal warm-up, 4 runs (216 atoms): 164 to 281 s each on 16 vCPUs (AMD EPYC, Intel Xeon).", "HSE06 single point without a core hole, in VASP, from a semilocal warm-up, 4 runs (216 atoms): 376 to 414 s each on 16 vCPUs (AMD EPYC, Intel Xeon).", "HSE06 single point with a core hole, in VASP, from a semilocal warm-up, 6 runs (216 atoms): 237 to 468 s each on 16 vCPUs (AMD EPYC, Intel Xeon).", "PBEsol single points without a core hole and with each, in VASP, from a semilocal warm-up, 4 runs (216 atoms): 107 to 295 s each on 16 vCPUs (AMD EPYC, Intel Xeon).", "PBEsol single point without a core hole, in VASP, from a semilocal warm-up (216 atoms): 80 s on 16 vCPUs (AMD EPYC)."]}